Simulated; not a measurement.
{"formula": "Na3BiHg2O6", "space_group": "C2/m", "property": "effective masses", "method": {"name": "r²SCAN without spin–orbit coupling or phonons, as the bare bands' conductivity masses, averaged over each edge's carriers at 300 K", "program": "The DFT code and BoltzTraP2 26.3.1"}, "notes": ["A carrier's mass is the harmonic mean over directions.", "The distance to the next band is the least at one k-point, among the states within 0.1 eV of the edge.", "Spin–orbit coupling on its heavy atoms can change the masses markedly.", "Coordinates of k are in the reciprocal axes of the conventional cell."], "caution": "Some of these results are doubtful; see the notes after them.", "values": {"electron_mass_mₑ": 0.31, "electron_masses_by_direction_mₑ": {"along b": 0.28, "at 13° from the normal to the bc plane": 0.3, "at 13° from c": 0.34}, "electron_density_of_states_mass_mₑ": 0.3, "effective_density_of_conduction_states_at_300_K_per_cm3": 4.1e+18, "conduction_bottom_at": "Γ", "distance_to_the_next_conduction_band_eV": 2.82, "hole_mass_mₑ": 3.1, "hole_masses_by_direction_mₑ": {"along b": 1.4, "at 8° from the normal to the bc plane": 7.0, "at 8° from c": 12}, "hole_density_of_states_mass_mₑ": 6.8, "effective_density_of_valence_states_at_300_K_per_cm3": 4.4e+20, "valence_top_at": "near k = (0.17, 0, 0.43)", "distance_to_the_next_valence_band_eV": 0.19}, "structure": {"cell": {"a": 5.982, "b": 10.066, "c": 5.856, "beta": 112.16}, "sites": [["Na", "2a", 0, 0, 0], ["Na", "4g", 0, 0.3279, 0], ["Bi", "2d", 0, 0.5, 0.5], ["Hg", "4h", 0, 0.1679, 0.5], ["O", "4i", 0.2741, 0, 0.7104], ["O", "8j", 0.2194, 0.3496, 0.7349]], "relaxed_in": "r²SCAN", "starting_structure": "a calculated one from the Alexandria database"}, "ground_state": {"method": "r²SCAN", "program": "dft", "energy_above_hull_meV_per_atom": 33, "magnetic_order": "none"}, "notes_on_the_results": {"notes": ["HSE06 puts the valence top at zone-boundary point k = (0, 0, 0.5), so the holes' masses may differ from these.", "The gap of these bands, 0.54 eV, is well under HSE06's with spin–orbit coupling, 1.35, so a light band's mass is probably too light.", "The remaining notes are on the crystal's structure and ground state.", "At its size, the gap in r²SCAN is typically 20 to 40% too narrow, by our tests, and can be under half the real one."], "on_the_method": {"known_error": "We have no test on bands as narrow as its holes', whose masses depend strongly on the functional, and whose real carriers often hop as small polarons."}}, "run_times": {"this_property": ["r²SCAN single point with band energies, 5 runs (12 atoms, 135 k-points): from 11 s (bands at 100 k-points) to 25 s (bands at 320 k-points) on 16 vCPUs (Intel Xeon), summing to 90 s.", "r²SCAN single point with band energies (12 atoms, 135 k-points, bands at 1 k-point): 13 s on 4 vCPUs (Intel Xeon).", "BoltzTraP2, band interpolation and Boltzmann transport (12 atoms, 4 bands, 604 irreducible k-points): 8 s on 4 vCPUs (AMD EPYC).", "Together these used 25 vCPU-minutes."]}}